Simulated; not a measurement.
{"formula": "MnCo3P4", "space_group": "Pm", "property": "Bader charges", "method": {"name": "r²SCAN, with Bader's analysis of the density", "program": "our DFT code", "known_error": "In our tests on over 100 crystals, our DFT code's and VASP's mean charges of an element differed by 0.01 e in the median, and by about 0.3 e at most, in perchlorates, where our DFT code's match a calculation with all the electrons."}, "notes": ["Sites are numbered by element in the order of the structure's list, and are given only where an element's atoms differ by 0.05 e or more.", "A Bader charge is not an oxidation state: in a salt it's usually smaller, and in an alloy it also counts how the atoms share the space.", "Our own script averages the atoms' charges, and gives any maximum of the density on a bond between two like atoms of a non-metal or metalloid to those atoms.", "Electrons between the atoms, as in an electride, count as an atom's unless the density has a maximum there.", "The remaining notes are on the crystal's structure and ground state.", "r²SCAN puts the magnetic metals Cr, Fe and Co too low in energy beside many of their compounds, so one that has been made can seem unstable, most of all where that element is among its competing phases.", "r²SCAN can give a metal moments that are too large, or that the real one lacks, and can choose the wrong order."], "caution": "The crystal's structure or ground state is in some doubt; see the notes after the results.", "values": {"mean_charges_e": {"Mn": 0.61, "Co": 0.23, "P": -0.32}, "charges_of_unlike_sites_e": {"P1": -0.29, "P2": -0.3, "P3": -0.35, "P4": -0.36}, "mean_basin_volumes_Å3": {"Mn": 9.0, "Co": 9.5, "P": 13.3}}, "structure": {"cell": {"a": 5.026, "b": 3.226, "c": 5.595, "beta": 90.16}, "sites": [["Mn", "1a", 0, 0, 0], ["Co", "1a", 0.4985, 0, 0.1057], ["Co", "1b", 0.5009, 0.5, 0.5093], ["Co", "1b", 1.0017, 0.5, 0.6008], ["P", "1a", 0.1853, 0, 0.3807], ["P", "1a", 0.6929, 0, 0.725], ["P", "1b", 0.3055, 0.5, 0.8849], ["P", "1b", 0.8064, 0.5, 0.2275]], "relaxed_in": "r²SCAN", "starting_structure": "a calculated one from the Open Quantum Materials Database"}, "ground_state": {"method": "r²SCAN", "program": "our DFT code", "energy_above_hull_meV_per_atom": 32, "magnetic_order": "ferromagnetic", "kind_of_order_is_decided_in_this_method": false}, "notes_on_the_results": {"notes": ["The remaining notes are on the crystal's structure and ground state.", "The magnetic order is undecided, since the lowest states are too close to rank with confidence."]}, "run_times": {"this_property": ["Our DFT code, r²SCAN single point with Bader charges (8 atoms, 1,000 k-points, spin-polarised): 1.7 min on 16 vCPUs (AMD EPYC)."]}}